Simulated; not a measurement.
{"formula": "V2AuSn", "space_group": "I4/mmm", "property": "optical response and colour of a metal", "method": {"name": "r²SCAN", "program": "dft", "known_error": "In our tests on 21 metals, its reflectance near 633 nm missed the measured one by 4 percentage points in the median, but by 19 to 28 in copper, TiN and AuAl₂, and in an earlier test by 38 in VN."}, "notes": ["The spectrum is that of independent particles, without local fields or spin–orbit coupling. The free electrons' damping isn't calculated, but taken as 0.1 eV. The transitions between bands are smeared by 0.1 eV, and their lifetimes, which would smooth peaks and dips, are left out.", "A reflectance is a flat surface's at normal incidence, and the colour is that of its mirror reflection in daylight. They and ε are means over polarisations. The film is free-standing and has that mean ε, and the sunlight is AM1.5G. The sphere is far smaller than the wavelength, and a value for a range is a mean over photon energy.", "r²SCAN puts the filled d bands of Au too high, so any transitions from them begin too low, in a true metal by some tenths of an eV. These are the figures of the magnetic order that is given, and can change much with that order. The plasma energy and colour can be far off if the moments are false.", "The lowest plasmon is taken as the first energy at which ε₁ rises through zero with an ε₂ under 2, or under 5 if that zero is sharp. The strongest peak of energy loss can lie far higher. Over 8 eV ε₁ often grazes zero, so the plasmon can be many eV wide, and another zero could have counted. Its energy hasn't been tested against measurement.", "The remaining notes are on the crystal's structure and ground state.", "r²SCAN can give a metal moments that are too large, or that the real one lacks, and can choose the wrong order.", "r²SCAN's large moments on V made several metals' volumes over 5% too large in our tests."], "structure": {"cell": {"a": 4.013, "c": 8.379}, "sites": [["V", "4d", 0, 0.5, 0.25], ["Au", "2a", 0, 0, 0], ["Sn", "2b", 0, 0, 0.5]], "relaxed_in": "r²SCAN", "starting_structure": "a calculated one from the Alexandria database"}, "values": {"unscreened_plasma_energy_of_free_electrons_eV": 3.59, "least_unscreened_plasma_energy_over_polarisations_eV": 3.54, "polarisation_of_plasmon_and_onset": "none, as they are those of the mean ε", "lowest_plasmon_eV": 14.43, "interband_onset_eV": null, "reflectance_percent": {"450 nm": 52, "550 nm": 51, "633 nm": 51, "650 nm": 50}, "permittivity_at_633_nm": {"ε1": 12, "ε2": 23}, "interband_ε2": {"0.5 eV": 15, "0.75 eV": 23, "1 eV": 20, "1.25 eV": 16, "1.5 eV": 15, "2 eV": 24, "3 eV": 18, "5 eV": 11}, "colour_CIELAB": {"L*": 77, "a*": 1, "b*": -1, "C*": 1}, "sunlight_absorbed_by_an_opaque_piece_percent": 50, "daylight_through_a_10_nm_film_percent": 20, "width_of_hyperbolic_range_eV": 0.0, "absorption_of_a_small_sphere_in_water_um2_per_um3": {"400 to 700 nm": 11, "700 to 1350 nm": 4.7}, "mean_interband_ε2_from_800_to_2500_nm": 19}, "ground_state": {"method": "r²SCAN", "program": "dft", "energy_above_hull_meV_per_atom": 0, "magnetic_order": "antiferromagnetic"}, "notes_on_the_results": {"notes": ["The free electrons' plasma energy is 3.59 eV (3.6 across c and 3.5 along c). The mean ε₁ first rises through zero at 0.60 eV, but with an ε₂ of 25 that is too damped to count as a plasmon. The lowest zero that is sharp, or has little loss, is the plasmon at 14.43 eV. By axis, the lowest plasmons are: none under 8 eV (a zero at 0.56 eV is too damped) across c and 6.95 eV (a zero at 0.69 eV is too damped) along c.", "Up to 8 eV, the mean ε₂ of the transitions between bands has local peaks of 25 at 0.8 eV, 24 at 2.0 eV and 12 at 5.3 eV. It is already over 1 at 0.3 eV, the lowest energy that is looked at, so no onset is given. A clear window, in which it stays under 1 just above the plasmon, is looked for only where the plasmon lies under 5 eV.", "At 633 nm, depending on the polarisation, it reflects 54% across c and 44% along c, a contrast of 10 points.", "Between 0.5 and 5 eV, a small sphere of it in water absorbs with its most prominent peak at 1.28 eV, where its cross-section for each volume is 5.5 μm² per μm³ and ε is 4.9 + 16i for the polarisation that absorbs most. By 5 eV that cross-section has risen further, to 42. The sphere's plasmon needs ε₁ near −3.5 and a small ε₂.", "From 5.05 eV to 6.12 eV, ε₁ is negative for one polarisation and positive for another, and that is the widest of several such stretches. But to count as hyperbolic it has to be larger in size than ε₂ in both, and no such range is 0.05 eV wide. Within that stretch it comes nearest at 5.88 eV, where ε is −5.0 + 9.1i across c and 3.1 + 7.7i along c."]}, "run_times": {"this_property": ["r²SCAN single point with independent-particle optics (4 atoms, 3,200 k-points, 1,600-point k-mesh for the optics, 62 bands, k·p interpolation between the k-points, spin-polarised): 1.7 min on 4 vCPUs (Intel Xeon)."]}}